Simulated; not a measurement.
{"formula": "Ba2CaAl2As4", "space_group": "C2/m", "property": "point defect", "of": {"defect": "Li on Ca's site"}, "method": {"name": "HSE06 supercell at one k-point, with the atoms held where r²SCAN+rVV10 left them after a search in PBEsol, and corrected for its size", "program": "VASP 6.6.1, with our DFT code for the band gap and the permittivities, and pydefect 0.10.1 for the correction"}, "notes": ["Charges from +1 to −1 were calculated, in a supercell of 54 atoms whose images lie 11.0 Å apart. There, at one mean-value k-point, away from Γ, VASP relaxed ten defect structures with PBEsol, and then, with r²SCAN+rVV10, the best at each charge that the defect held. A relaxation stops, often at its first step in the second functional, once it is predicted to gain under 4 meV more in the first or 8 meV in the second, and that gain is counted. One that runs out of steps may have up to 50 meV left. The size correction (after Kumagai and Oba) uses a static permittivity of 15.1 to 17.9 by axis.", "Only the nearest neighbours are listed, so longer bonds may be left out.", "A shallow level's depth isn't the hybrid's own, since the model takes its mass and permittivity from the study in r²SCAN."], "caution": "Some of these results are doubtful; see the notes after them.", "structure": {"cell": {"a": 15.914, "b": 4.129, "c": 7.767, "beta": 109.65}, "sites": [["Ba", "4i", 0.1235, 0, 0.5445], ["Ca", "2a", 0, 0, 0], ["Al", "4i", 0.3296, 0, 0.0231], ["As", "4i", 0.2106, 0, 0.181], ["As", "4i", 0.475, 0, 0.2502]], "relaxed_in": "r²SCAN+rVV10", "starting_structure": "a calculated one from the Alexandria database"}, "values": {"host_band_gap_eV": 0.84, "stable_charges": [0, -1], "transition_levels": [{"charges": "0/-1", "above_valence_band_eV": 0.04, "below_conduction_band_eV": 0.8, "kind": "shallow acceptor"}]}, "ground_state": {"method": "r²SCAN+rVV10", "program": "our DFT code", "energy_above_hull_meV_per_atom": 5, "magnetic_order": "none"}, "notes_on_the_results": {"notes": ["VASP then ran HSE06 on three of the defect's structures and on the perfect cell, with the atoms held. Those are the states that were stable in r²SCAN or might become so, and the hybrid hasn't tested any other charge. The valence-band top is the perfect cell's highest level, moved by r²SCAN's step from its k-point to the true top, and the gap of 0.8 eV is HSE06's by our DFT code.", "As the Fermi level rises through the gap, the defect's charge goes from 0 to −1. (0/−1) is shallow: no deeper state of its hole was found, and a hydrogen-like model with a calculated band mass of 0.73 free-electron masses binds it by roughly 0.035 eV. No positive state was found to be stable in the gap (though +1 misses by only 0.02 eV).", "Counting from the valence-band top, the study from r²SCAN+rVV10's energies, in the same gap, has (0/−1) shallow, about 0.035 eV from the valence-band top by a hydrogen-like model.", "At a charge of −1, it has 6 As at 2.88 to 3.23 Å and 4 Al at 3.39 to 3.44 Å, where Ca had 6 As at 2.95 to 3.17 Å and 4 Al at 3.46 Å.", "In HSE06 some of the charge is in a band at a charge of 0, so that state is left out.", "These further numbers aren't settled. A state at a charge of 0 isn't counted, since some of the charge is in a band. If it is counted, then by HSE06's own states, at +1, 0 and −1, (0/−1) lies 0.24 eV above the valence-band top. The energy of so spread a hole depends on the cell. At its one k-point, the perfect crystal's highest filled level lies 0.04 eV below the valence-band top, and the hole gains up to 0.09 eV by exchange with itself.", "The remaining notes are on the crystal's structure and ground state.", "At its size, the gap in r²SCAN+rVV10 is typically 20 to 40% too narrow, by our tests, and can be under half the real one."], "on_the_method": {"known_error": "Only two deep acceptors' levels were checked, which were 0.06 and 0.13 eV deeper than measured."}}, "run_times": {"this_property": ["Our DFT code, r²SCAN single point, 2 runs (9 atoms): 9 s (48 k-points) and 16 s (160 k-points) on 4 vCPUs (AMD EPYC).", "Our DFT code, r²SCAN single point with band energies (9 atoms, 96 k-points, bands at 178 k-points): 15 s on 16 vCPUs (AMD EPYC).", "Our DFT code, r²SCAN single point with band energies, 2 runs (9 atoms, 96 k-points): 19 s (bands at 32 k-points) and 19 s (bands at 26 k-points) on 4 vCPUs (AMD EPYC).", "Our DFT code, HSE06 single point with band energies (9 atoms, 80 k-points, bands at 2 k-points): 2.4 min on 16 vCPUs (AMD EPYC).", "Our DFT code, r²SCAN single point with band energies (9 atoms, 80 k-points, bands at 4 k-points): 10 s on 4 vCPUs (AMD EPYC).", "Our DFT code, r²SCAN DFPT Γ-point phonons, permittivity and Born charges with their ground state (9 atoms, 160 k-points, further k-points of its own for the field's response): 95 s on 16 vCPUs (AMD EPYC).", "pydefect, finite-size charge corrections, 11 runs: 2 s each on 4 vCPUs (Intel Xeon), summing to 22 s.", "Its runs, timed or not, include those on the perfect crystal, and the semilocal search for the defect's structures."]}}